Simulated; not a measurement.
{"material": "NiZn", "structure_type": "space group P4/mmm", "space_group": "P4/mmm (123)", "method": "Plane-wave PAW DFT, on a perfect, fully ordered crystal. r²SCAN, PBEsol and RPBE each relaxed it at 0 K within its space group, and searched its primitive cell for a lower electronic or magnetic state. Each keeps its own lattice. The main method is r²SCAN, whose lattice and moments any further method takes, with no such search. Spin–orbit coupling is left out unless it's named. The linearised Boltzmann equation was solved with harmonic phonons and their couplings from density-functional perturbation theory. It leaves out thermal expansion, anharmonicity, defects, and scattering by other electrons or by spins. A mean resistivity is that of the mean conductivity. A mean free path is the Fermi surface's ρλ over the resistivity, unless it's weighted by the current.", "lab_check": "This method missed its lab check. At room temperature the main method differed from the measured phonon-limited resistivities of 10 compounds by a factor of 1.6 on average (7 too low). Studies of one compound can differ by 70%. It differed from 16 less certain values, most of which include defects' resistance, by a factor of 1.9 on average (15 too low).", "conventional_cell_by_method": {"r²SCAN": {"a_A": 2.6906, "c_A": 3.1927}, "PBEsol": {"a_A": 2.6657, "c_A": 3.2287}, "RPBE": {"a_A": 2.7431, "c_A": 3.3174}}, "primitive_cell_in_r²SCAN": {"vectors_A": [[2.6906, 0.0, 0.0], [0.0, 2.6906, 0.0], [0.0, 0.0, 3.1927]], "fractional_sites": [["Ni", 0.0, 0.0, 0.0], ["Zn", 0.5, 0.5, 0.5]]}, "by_method": {"r²SCAN": {"resistivity_uohm_cm": {"295 K": {"along a": 4.91, "along c": 2.48, "mean": 3.7}, "373 K": {"along a": 6.32, "along c": 3.2, "mean": 4.77}, "673 K": {"along a": 11.6, "along c": 5.9, "mean": 8.79}}, "at_295_K": {"mean_free_path_nm": {"along a": 27.7, "along c": 25.3}, "current_weighted_mean_free_path_nm": {"along a": 29.2, "along c": 27.7}}, "on_the_0_K_Fermi_surface": {"electron_phonon_coupling": 0.126, "transport_coupling": {"along a": 0.137, "along c": 0.157}, "log_mean_phonon_meV": 16.5, "squared_plasma_energy_eV2": {"along a": 30.3, "along c": 64.7}}}, "PBEsol": {"resistivity_uohm_cm": {"295 K": {"along a": 4.79, "along c": 2.36, "mean": 3.57}, "373 K": {"along a": 6.17, "along c": 3.04, "mean": 4.59}, "673 K": {"along a": 11.4, "along c": 5.63, "mean": 8.5}}, "at_295_K": {"mean_free_path_nm": {"along a": 27.2, "along c": 26.5}, "current_weighted_mean_free_path_nm": {"along a": 28.8, "along c": 28.3}}, "on_the_0_K_Fermi_surface": {"electron_phonon_coupling": 0.121, "transport_coupling": {"along a": 0.134, "along c": 0.144}, "log_mean_phonon_meV": 16.9, "squared_plasma_energy_eV2": {"along a": 30.1, "along c": 62.9}}}, "RPBE": {"resistivity_uohm_cm": {"295 K": {"along a": 5.72, "along c": 2.76, "mean": 4.21}, "373 K": {"along a": 7.34, "along c": 3.54, "mean": 5.41}, "673 K": {"along a": 13.6, "along c": 6.55, "mean": 9.99}}, "at_295_K": {"mean_free_path_nm": {"along a": 24.2, "along c": 24.2}, "current_weighted_mean_free_path_nm": {"along a": 25.7, "along c": 25.6}}, "on_the_0_K_Fermi_surface": {"electron_phonon_coupling": 0.13, "transport_coupling": {"along a": 0.143, "along c": 0.148}, "log_mean_phonon_meV": 15.3, "squared_plasma_energy_eV2": {"along a": 27.1, "along c": 56.0}}}}, "mean_resistivity_at_295_K": {"range_across_methods_as_percent_of_their_mean": 17.0, "over_copper's_in_the_same_functional": {"r²SCAN": 2.23, "PBEsol": 2.2, "RPBE": 2.26}}, "convergence_in_r²SCAN_at_295_K": {"meshes": {"electrons": [20, 20, 20], "phonons": [5, 5, 4], "scattering": [20, 20, 20]}, "compared_with": {"electrons": [35, 35, 30], "phonons": [7, 7, 6], "scattering": [28, 28, 28]}, "largest_change_of_the_resistivity_along_an_axis_percent": 0.0}, "run_times": ["r²SCAN relaxation of the crystal, with a search for lower electronic states, in the DFT code (2 atoms): 28 s on 32 vCPUs (AMD EPYC).", "PBEsol relaxation of the crystal, with a search for lower electronic states, in the DFT code (2 atoms): 20 s on 32 vCPUs (AMD EPYC).", "RPBE relaxation of the crystal, with a search for lower electronic states, in the DFT code (2 atoms): 19 s on 32 vCPUs (AMD EPYC).", "r²SCAN phonons and phonon-limited resistivity, in the DFT code, 2 runs (2 atoms): 47 to 52 s each on one H100.", "PBEsol phonons and phonon-limited resistivity, in the DFT code (2 atoms): 67 s on one H100.", "RPBE phonons and phonon-limited resistivity, in the DFT code, 2 runs (2 atoms): 32 to 37 s each on one H100.", "PBEsol phonons and phonon-limited resistivity, in the DFT code (2 atoms): 292 s on 32 vCPUs (AMD EPYC 9755).", "r²SCAN phonons and phonon-limited resistivity, in the DFT code (2 atoms): 2,108 s on 32 vCPUs (Intel Xeon)."]}